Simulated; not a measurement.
{"formula": "Ba2RuCuGa6", "space_group": "R-3m", "property": "relaxed structure and formation energy", "method": {"name": "r²SCAN", "program": "dft", "known_error": "On alloys and other crystals with few anions or none in our tests, it missed measured formation enthalpies by 0.05 eV per atom and volumes by 1.5% on average. Its competing phases and elements may have used any of our builds. Put on one zero, their energies agreed within 0.13 meV per atom in nine of ten, but about one magnetic run in fifty ended in another state."}, "notes": ["A learned potential took the relaxation's first steps, and DFT finished it. No distortion of lower symmetry was looked for, except any that an order of spins or orbitals brings, so the crystal may be unstable against one.", "The hull is built from a list of measured and predicted phases of these elements, in the same method. Most of those were relaxed by a learned potential and then loosely by DFT, which in a few left the potential's cell as it was.", "In our tests the cohesive energies of 22 transition metals missed by 0.4 eV per atom on average, and a compound carries its elements' errors in proportion.", "The states at the Fermi level are averaged over about 0.1 eV.", "The formation energy is relative to bcc Ba, hcp Ru, fcc Cu and α-Ga.", "Our list of phases has no other structure of this formula, so none was compared."], "values": {"formation_energy_eV_per_atom": -0.398, "energy_above_hull_meV_per_atom": 83, "cohesive_energy_eV_per_atom": 3.53, "band_gap_eV": 0.0, "states_at_fermi_level_per_eV_per_atom": 0.45, "unenhanced_sommerfeld_coefficient_mJ_per_K2_per_mol_of_atoms": 1.05, "density_g_per_cm3": 6.48, "volume_Å3_per_atom": 21.96, "magnetic_order": "none", "dimensions_of_bonding": 3, "is_polar": false, "nearest_neighbours_Å": {"Ru–Ga": 2.45, "Cu–Ga": 2.5, "Ba–Ga": 3.47}, "neighbours": {"Ba": "12 Ga (3 at 3.47 and 9 at 3.53 Å), 1 Ru at 3.67 Å, 3 Cu at 3.88 Å and 3 Ba at 4.10 Å", "Ru": "6 Ga at 2.45 Å and 2 Ba at 3.67 Å", "Cu": "6 Ga at 2.50 Å", "Ga": "1 Ru at 2.45 Å, 1 Cu at 2.50 Å, 4 Ga (2 at 2.69 and 2 at 2.96 Å) and 4 Ba (1 at 3.47 and 3 at 3.53 Å)"}, "lowest_mixture_of_other_formulas": [{"formula": "BaRuGa3", "space_group": "Pm-3m", "share_of_atoms": 0.5, "formation_energy_eV_per_atom": -0.529, "structure_is_from": "Alexandria"}, {"formula": "BaCu2Ga3", "space_group": "Cmcm", "share_of_atoms": 0.3, "formation_energy_eV_per_atom": -0.367, "structure_is_from": "OQMD"}, {"formula": "BaGa4", "space_group": "I4/mmm", "share_of_atoms": 0.125, "formation_energy_eV_per_atom": -0.509, "structure_is_from": "the Materials Project"}, {"formula": "BaGa2", "space_group": "P6/mmm", "share_of_atoms": 0.075, "formation_energy_eV_per_atom": -0.577, "structure_is_from": "the Materials Project"}], "energy_above_that_mixture_meV_per_atom": 83}, "structure": {"cell": {"a": 6.598, "c": 17.478}, "sites": [["Ba", "6c", 0, 0, 0.2101], ["Ru", "3a", 0, 0, 0], ["Cu", "3b", 0, 0, 0.5], ["Ga", "18h", 0.1358, 0.8642, 0.6121]], "relaxed_in": "r²SCAN", "before_relaxation": {"source": "a calculated one from the Alexandria database", "space_group": "C2/m", "cell": {"a": 11.601, "b": 6.652, "c": 7.081, "beta": 123.65}, "sites": [["Ba", "4i", 0.2126, 0, 0.6359], ["Ru", "2a", 0, 0, 0], ["Cu", "2d", 0, 0.5, 0.5], ["Ga", "4i", 0.252, 0, 0.1669], ["Ga", "8j", 0.0421, 0.2943, 0.8322]]}}, "notes_on_the_results": {"notes": ["The crystal's relaxation began in space group C2/m with 10 atoms in the primitive cell, and ended within 0.03 Å of the higher symmetry of space group R-3m.", "No lower state came from starting with parallel or opposed spins."]}, "run_times": {"relaxation_and_ground_state": ["The learned potential PET-MAD, first guess at the structure, which DFT may not use (10 atoms): 13 s on 4 vCPUs (AMD EPYC).", "r²SCAN single point, 3 runs (10 atoms): from 11 s (48 k-points, spin-polarised) to 16 s (144 k-points, light settings) on 4 vCPUs, summing to 42 s.", "r²SCAN single point, 5 runs (spin-polarised, light settings): from 8 s (10 atoms, 144 k-points) to 19 s (20 atoms, 72 k-points) on 16 vCPUs (AMD EPYC), summing to 72 s.", "r²SCAN relaxation, 2 runs (10 atoms): 15 s (180 k-points, 7 steps) and 22 s (432 k-points, 4 steps) on 16 vCPUs.", "r²SCAN single point with band energies (10 atoms, 192 k-points, bands at 282 k-points): 27 s on 16 vCPUs (AMD EPYC).", "Together these used 40 vCPU-minutes."]}}